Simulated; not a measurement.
{"formula": "HfTaMo", "space_group": "I4mm", "property": "orbital make-up of the electronic states", "method": {"name": "r²SCAN, with Löwdin's projections of the states", "program": "our DFT code", "known_error": "In our tests on 61 crystals, our DFT code and VASP agreed within 0.05 eV on a centre and 1 point on a share nine times in ten, but another choice of orbitals often changes a share by 10 to 60% of itself, and typically moves a centre by 0.1 eV, or by 0.3 for an early metal's d and 0.7 for a metal's p."}, "notes": ["Our DFT code projects the states on free atoms' orbitals, made orthogonal by Löwdin's method, and our own script averages over energy, so counts and shares are approximate.", "A shell's centre is the mean energy of the middle 80% of its filled states, over all its element's atoms, and its marks are the means around their 10% and 90% points. Its count includes its share of the bonds, so a formally empty shell has one too.", "Energies are from the Fermi level, and states are counted down to −17 eV. A shell may have gaps between its marks, so its centre is a mean and needn't be a level. Weight in a distant band can pull a mark far out, and the centre too.", "Densities of states are of both spins, and are converged to about 5%, except beside narrow peaks and in dips. Those at the Fermi level are averaged over about 0.1 eV, so beside a steep edge they take in its tail.", "The rest of the states lies in shells that aren't named, such as most elements' outer s, or in no orbital, as between the atoms. Most metals' empty p shells aren't projected on, so their neighbours' counts and shares take in part of that weight.", "These states are calculated without spin–orbit coupling, which would split Hf 5d and Ta 5d."], "structure": {"cell": {"a": 3.296, "c": 10.134}, "sites": [["Hf", "2a", 0, 0, 0], ["Ta", "2a", 0, 0, 0.3076], ["Mo", "2a", 0, 0, 0.6693]], "relaxed_in": "r²SCAN", "starting_structure": "a calculated one from the Alexandria database"}, "values": {"filled_shells": {"Hf 5d": {"electrons_per_atom": 3.0, "centre_eV": -1.76, "lower_mark_eV": -3.7, "upper_mark_eV": -0.3}, "Ta 5d": {"electrons_per_atom": 3.9, "centre_eV": -1.84, "lower_mark_eV": -3.7, "upper_mark_eV": -0.4}, "Mo 4d": {"electrons_per_atom": 5.4, "centre_eV": -1.89, "lower_mark_eV": -3.7, "upper_mark_eV": -0.5}}, "states_at_the_fermi_level_per_eV_per_atom": 1.23, "mean_states_per_eV_per_atom_in_ranges_from_the_fermi_level": {"−1.5 to 0 eV": 1.28, "−0.3 to 0 eV": 1.11, "0 to 0.3 eV": 1.17, "0 to 1.5 eV": 0.56}, "shares_at_the_fermi_level_percent": {"Mo 4d": 31, "Ta 5d": 28, "Hf 5d": 27, "the rest": 14}, "states_at_the_fermi_level_per_eV_per_atom_of_its_element": {"Hf 5d": 0.99, "Ta 5d": 1.02, "Mo 4d": 1.15}}, "ground_state": {"method": "r²SCAN", "program": "our DFT code", "energy_above_hull_meV_per_atom": 79, "magnetic_order": "none"}, "notes_on_the_results": {"notes": ["Within 1.5 eV of the Fermi level the density of states, per eV and atom and averaged over about 0.1 eV, is highest (1.46) at −1.35 eV. It stays above half of that from −2.08 to +0.33 eV, which reaches beyond those 1.5 eV. Within 1.5 eV of the Fermi level it is lowest (0.29) at +1.00 eV.", "The remaining notes are on the crystal's structure and ground state.", "Another structure of this formula, one from Alexandria in space group Imma, lies 65 meV per atom below the crystal."]}, "run_times": {"this_property": ["Our DFT code, r²SCAN single point with density of states (3 atoms, 11×11×11 k-mesh, 21×21×21 k-mesh for the density of states): 67 s on 4 vCPUs (Intel Xeon)."]}}